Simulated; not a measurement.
{"formula": "Zr6ZnIn", "space_group": "P4/mmm", "property": "relaxed structure and formation energy", "method": {"name": "r²SCAN", "program": "dft", "known_error": "On alloys and other crystals with few anions or none in our tests, it missed measured formation enthalpies by 0.05 eV per atom and volumes by 1.5% on average. Its competing phases and elements may have used any of our builds. Put on one zero, their energies agreed within 0.13 meV per atom in nine of ten, but about one magnetic run in fifty ended in another state."}, "notes": ["A learned potential took the relaxation's first steps, and DFT finished it. No distortion of lower symmetry was looked for, except any that an order of spins or orbitals brings, so the crystal may be unstable against one.", "The hull is built from a list of measured and predicted phases of these elements, in the same method. Most of those were relaxed by a learned potential and then loosely by DFT, which in a few left the potential's cell as it was.", "In our tests the cohesive energies of 22 transition metals missed by 0.4 eV per atom on average, and a compound carries its elements' errors in proportion.", "The states at the Fermi level are averaged over about 0.1 eV.", "A label such as Zr1 counts that element's sites, in the structure's order.", "The formation energy is relative to ω-Zr (lower in r²SCAN than its usual form), hcp Zn and tetragonal In.", "Our list of phases has no other structure of this formula, so none was compared."], "structure": {"cell": {"a": 4.41, "c": 8.79}, "sites": [["Zr", "1a", 0, 0, 0], ["Zr", "1b", 0, 0, 0.5], ["Zr", "4i", 0, 0.5, 0.2428], ["Zn", "1c", 0.5, 0.5, 0], ["In", "1d", 0.5, 0.5, 0.5]], "relaxed_in": "r²SCAN", "before_relaxation": {"source": "a calculated one from the Alexandria database", "space_group": "P4/mmm", "cell": {"a": 4.425, "c": 8.817}, "sites": [["Zr", "1a", 0, 0, 0], ["Zr", "1b", 0, 0, 0.5], ["Zr", "4i", 0, 0.5, 0.2429], ["Zn", "1c", 0.5, 0.5, 0], ["In", "1d", 0.5, 0.5, 0.5]]}}, "values": {"formation_energy_eV_per_atom": -0.212, "energy_above_hull_meV_per_atom": 17, "cohesive_energy_eV_per_atom": 4.96, "band_gap_eV": 0.0, "states_at_fermi_level_per_eV_per_atom": 0.92, "unenhanced_sommerfeld_coefficient_mJ_per_K2_per_mol_of_atoms": 2.17, "density_g_per_cm3": 7.07, "volume_Å3_per_atom": 21.37, "magnetic_order": "none", "dimensions_of_bonding": 3, "is_polar": false, "nearest_neighbours_Å": {"Zr–Zn": 3.07, "Zr–Zr": 3.07, "Zr–In": 3.12}, "neighbours": {"Zr1": "8 Zr at 3.07 Å and 4 Zn at 3.12 Å [cuboctahedron]", "Zr2": "4 In at 3.12 Å and 8 Zr at 3.16 Å [cuboctahedron]", "Zr3": "8 Zr (2 at 3.07, 4 at 3.12 and 2 at 3.16 Å), 2 Zn at 3.07 Å and 2 In at 3.16 Å [cuboctahedron]", "Zn": "12 Zr (8 at 3.07 and 4 at 3.12 Å) [cuboctahedron]", "In": "12 Zr (4 at 3.12 and 8 at 3.16 Å) [cuboctahedron]"}, "lowest_mixture_of_other_formulas": [{"formula": "Zr3In", "space_group": "Pm-3m", "share_of_atoms": 0.5, "formation_energy_eV_per_atom": -0.298, "structure_is_from": "the Materials Project"}, {"formula": "ZrZn", "space_group": "Pm-3m", "share_of_atoms": 0.25, "formation_energy_eV_per_atom": -0.322, "structure_is_from": "the Materials Project"}, {"formula": "Zr", "share_of_atoms": 0.25}], "energy_above_that_mixture_meV_per_atom": 17}, "notes_on_the_results": {"notes": ["The relaxed crystal is itself among the listed phases, one from Alexandria.", "No lower state came from starting with parallel or opposed spins."]}, "run_times": {"relaxation_and_ground_state": ["The learned potential PET-MAD, first guess at the structure, which DFT may not use (8 atoms): 10 s on 4 vCPUs (AMD EPYC).", "r²SCAN single point, 11 runs (8 atoms): from 8 s (192 k-points, light settings) to 19 s (192 k-points, spin-polarised, light settings) on 4 vCPUs (AMD EPYC), summing to 2.4 min.", "r²SCAN relaxation (8 atoms, 216 k-points, 4 steps): 16 s on 4 vCPUs (AMD EPYC).", "r²SCAN single point with band energies (8 atoms, 294 k-points, bands at 144 k-points): 7 s on 16 vCPUs (AMD EPYC).", "Together these used 13 vCPU-minutes."]}}